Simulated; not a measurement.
{"material": "amorphous Sn₃₈Zn₃₆Ga₂₆ oxide", "nominal_atomic_percent": {"Ga": 10.36, "O": 60.16, "Sn": 15.14, "Zn": 14.34}, "how_its_cells_were_made": "The learned potential PET-MAD-S 1.6 cooled 6 melts of about 98 atoms (starting temperature 3200 to 3600 K) at 71 to 79 K/ps, with its pressure corrected to DFT's, to 45% of their starting temperature, and then to 300 K in a few ps. VASP, in r²SCAN+rVV10 without spin, then relaxed each glass's atoms and volume at 0 K. Springs kept the hot anions from pairing. So fast a quench leaves more disorder than a real glass has, and the composition may really crystallise or unmix.", "cell": "Number 1 of 6. One cell's values scatter about the glass's.", "atoms_in_the_cell": {"Ga": 10, "O": 59, "Sn": 15, "Zn": 14}, "structure": {"method": "A learned potential's quench, last relaxed in r²SCAN+rVV10 by our DFT code.", "cubic_cell_side_angstrom": 10.611, "positions_angstrom": {"Ga": [[4.93, 7.97, 9.26], [5.26, 6.28, 1.31], [7.75, 3.47, 8.61], [2.89, 7.23, 3.0], [1.38, 3.32, 1.04], [1.46, 5.36, 7.12], [9.62, 0.25, 5.87], [2.61, 0.95, 10.41], [9.63, 5.32, 2.24], [1.77, 8.8, 9.59]], "O": [[5.77, 2.23, 1.58], [3.32, 0.65, 1.52], [3.31, 8.67, 5.8], [0.39, 9.62, 2.15], [6.53, 6.14, 2.7], [3.46, 6.51, 1.38], [6.49, 10.0, 1.16], [9.22, 6.63, 3.54], [7.76, 0.24, 5.28], [9.51, 3.94, 9.08], [1.2, 10.41, 10.37], [5.12, 3.77, 3.48], [10.23, 1.76, 4.93], [7.92, 2.67, 6.92], [6.88, 10.56, 8.35], [3.16, 5.14, 6.65], [3.98, 6.44, 9.1], [5.69, 5.72, 6.08], [1.26, 4.98, 8.92], [8.98, 6.63, 0.81], [1.5, 2.43, 10.0], [5.39, 0.84, 3.77], [4.95, 2.9, 6.09], [9.01, 9.56, 7.21], [8.77, 5.31, 5.98], [3.62, 8.98, 2.89], [0.65, 6.8, 6.37], [4.19, 1.16, 9.55], [2.7, 0.7, 4.23], [7.69, 3.02, 4.11], [9.21, 1.47, 10.2], [0.01, 9.48, 5.04], [1.13, 9.01, 7.93], [8.56, 3.91, 1.68], [3.88, 6.29, 4.18], [0.58, 1.9, 1.91], [0.44, 3.83, 6.55], [7.87, 7.78, 5.85], [1.15, 7.24, 3.52], [10.25, 4.25, 3.81], [3.62, 9.05, 10.05], [6.78, 5.03, 8.48], [6.02, 7.94, 7.77], [3.25, 3.27, 1.21], [4.96, 0.24, 6.56], [10.12, 1.18, 7.62], [0.98, 7.28, 10.25], [6.76, 2.42, 9.73], [6.04, 7.56, 0.17], [2.17, 1.91, 7.2], [8.6, 0.9, 2.16], [5.83, 8.83, 4.87], [9.08, 9.46, 10.42], [2.74, 3.29, 4.14], [0.44, 4.91, 1.0], [9.0, 6.8, 8.52], [8.19, 8.82, 2.82], [4.19, 3.55, 8.73], [5.79, 4.66, 0.69]], "Sn": [[6.77, 4.01, 2.46], [4.13, 1.83, 7.58], [8.77, 0.16, 8.78], [9.17, 3.46, 5.52], [10.13, 8.41, 3.43], [0.53, 2.79, 8.31], [4.96, 3.03, 10.47], [10.14, 5.81, 9.88], [4.15, 4.51, 5.05], [10.18, 0.38, 0.94], [3.98, 2.15, 2.89], [7.77, 8.35, 0.86], [7.47, 6.29, 7.13], [6.85, 9.5, 6.61], [4.23, 10.08, 4.76]], "Zn": [[2.54, 6.08, 10.28], [10.47, 5.91, 4.88], [4.57, 9.68, 1.18], [6.54, 1.97, 5.42], [4.8, 5.17, 7.92], [10.13, 8.01, 7.61], [2.05, 10.29, 2.72], [4.64, 7.31, 5.72], [1.5, 8.63, 6.07], [7.26, 1.23, 0.64], [1.6, 2.16, 5.25], [9.52, 2.48, 2.93], [7.23, 7.31, 4.07], [7.19, 10.59, 3.24]]}}, "density": {"method": "The volume that VASP's r²SCAN+rVV10 gave after the learned potential's quench.", "known_error": "It was 4% from the measured density (root mean square) in 45 oxide glasses and dense films.", "g_per_cm3": 6.03}, "thermal_conductivity": {"method": "Calculated by the harmonic theory of Allen and Feldman, in r²SCAN+rVV10 without spin, by our plane-wave PAW DFT code. That relaxed the cell's atoms again at its volume, to 0.003 eV/Å, and found its force constants by perturbation theory, at 500 eV and Γ. They were interpolated to 4×4×4 wavevectors, with the long-ranged forces of the Born charges. A mode's diffusivity sums its couplings to the others by the heat flux, and we gave that sum's delta function a Gaussian's standard deviation of 1.1 meV, which is four spacings of the lower half of the modes. The modes have Bose–Einstein statistics, and the structure is frozen at every temperature. Anharmonicity, the long free paths of sound waves, any electrons' heat and a film's interfaces are left out.", "known_error": "It usually reads low, and it failed its check on films. For about 55 bulk oxide glasses at room temperature, it gave a median 0.8 of the measured value, and 0.65 to 1.1 for eight in ten. About a quarter of those were measured as diffusivities, which we multiplied by our own heat capacities. For 19 oxide and nitride films the median was 0.8 too, but that range was 0.5 to 1.6, and it predicted the changes between one laboratory's films no better than assuming none. In–Zn and In–Ga–Zn oxides read 0.45 to 0.75, and no oxide of Hf or Zr could be checked. Other temperatures are nearly unchecked, and the cold values can be much lower still, as Si₃N₄'s was at 100 K.", "at_300_k_w_per_m_k": 0.83, "along_x_y_and_z_at_300_k_w_per_m_k": [0.826, 0.847, 0.815], "by_temperature_w_per_m_k": {"100 K": 0.47, "150 K": 0.617, "200 K": 0.716, "250 K": 0.783, "300 K": 0.83, "400 K": 0.886, "500 K": 0.917, "600 K": 0.935}}, "dielectric_response": {"method": "Perturbation theory in r²SCAN+rVV10 by our DFT code, on a shifted 2×2×2 mesh, with the ions' part from the harmonic modes at Γ. One soft mode can dominate that part in a cell.", "known_error": "These weren't themselves checked against measurements. In 356 oxide cells both constants were a median 2% above those of a method in VASP, whose static constant erred by about 25% against measured oxides. That one was 1.6 to 1.8 times too high for five of nine films with much La or Zr, and only 0.4 to 0.6 of the four highest measured constants, those of Nb₂O₅, SrTa₂O₆, LaLuO₃ and a bismuth borate.", "electronic_dielectric_constant": 4.09, "static_dielectric_constant": 12.9, "mean_born_charges_e": {"Ga": 2.95, "O": -2.04, "Sn": 4.0, "Zn": 2.21}}, "run_times": ["r²SCAN+rVV10 relaxation, perturbation theory with a field and Allen–Feldman sums in our DFT code (98 atoms): 654 s on 16 vCPUs (AMD EPYC)."]}